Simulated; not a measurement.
{"step": "Ga–H → bare Ga + H on a nearby anion", "site": "a dangling bond on Ga, backed by three N", "place": "0.7 Å into the GaN from interface 1, the Ga face, (0001), of GaN under SiO₂", "stack": "SiO₂ on the polar faces of GaN", "series": ["the step X–H → bare X + H on a nearby anion (X is the site's own atom), at the dangling bonds in a stack of SiO₂ on the polar faces of GaN"], "model": "The clean cell has 266 atoms and is 11.5 × 11.5 Å in the plane. It repeats 12 Å of GaN and 13 Å of amorphous SiO₂, with no vacuum. In the plane the GaN has r²SCAN's lattice constant (a = 3.184 Å). The film is one small, fully bonded network of about 2.3 g/cm³, which stands in for the glass. Interface 1 has 12 Ga–O bonds to the film. Interface 2 has seven N–Si and four N–Ga bonds to the film, with four Ga atoms in the film beside it. Both faces' bonding was chosen by counting electrons, to fill every bond and to offset the crystal's polarisation. The cell has one threefold Ga atom and three threefold O atoms. The cell is one of 48 networks that were annealed by switching bonds under a model of springs, with six H atoms on chosen sorts of site. The learned potential PET-MAD relaxed the lowest, and r²SCAN chose among eight for a low energy, a clean gap, a small field in the channel and a usual density. The cell was aged until 47 anneals and pushes with PET-MAD proposed nothing that r²SCAN put 0.01 eV lower. r²SCAN then relaxed its atoms and its period. A real interface has many local structures, and this is only one.", "method": "Plane-wave PAW DFT in our DFT code, with waves that fade out about a cutoff of 510 eV and end at 561, the one k-point (¼, ¼, ¼) and 0.01 eV of Gaussian smearing. A model of springs sketched routes for this step, with its possible partners and the sides from which they meet. PET-MAD and another learned potential followed those, and proposed 5 routes. The meta-GGA r²SCAN took a single point at each one's top, and relaxed the ends of the lowest 4, with all atoms free in a fixed lattice. It ran a climbing-image nudged elastic band of five inner images on 2 of them, and the one with about the lowest top is given, with a preference for the named bonds and for low ends. The screened hybrid HSE06 then relaxed that route's ends and band again. The values in the double range-separated hybrid HISS are single points on HSE06's structures. The values in the GGA RPBE are single points on r²SCAN's structures. The periodic images of each stage's fitted dipole are removed by this study's own model of layered dielectrics. Every functional's start, top and end were solved with a search for lower electronic states. This is one step at one site of one model, and another mechanism can be lower. The energies have no vibrations, tunnelling or temperature.", "known_errors": "Against 10 measured activation energies of H₂'s reaction with dangling bonds and of the H's loss, with zero-point terms, HSE06 was 0.35 eV off on average (16% of their size). That missed our marks, but beat predicting no change between like cases. The others' mean misses were: HISS 0.36 eV (17%), r²SCAN 0.39 eV (18%). At the Si and Ge of a channel, its barriers counted from H₂ in the gas were on average 0.33 eV too low (21%), and its energies to free an H atom 0.48 eV too high (18%). Some of the measured barriers count from H₂ dissolved in the oxide, which could move that first error by 0.1 eV (6%) either way. Those are all in Si, SiGe, SiC or SiO₂, and no other material's, passivant's or step's energy was checked. In 162 cases drawn at random, a wider search from another seed found a top over 0.1 eV lower in r²SCAN for 11, by up to 1.05 eV (65% of its barrier). In 124 cases, VASP's r²SCAN barrier on the same structures differed by 0.01 eV on average (0.9%).", "notes": ["In HSE06 the path passes a well of at least 0.44 eV, so it is more than one step, and only one of its tops was climbed.", "In r²SCAN the path passes a well of at least 0.46 eV, so it is more than one step, and only one of its tops was climbed."], "conventions": "The reaction energy is the end's less the start's. Each is this route's own local minimum, with the reactants or the products side by side, and their lowest form can lie well under it. Atoms keep their numbers in the clean stack, but for added ones and the site's own H, which follow those, and z runs across the layers. Each near atom is given in one periodic image, so a bond may cross the cell's edge. An IAO charge is an atom's charge in our DFT code's intrinsic atomic orbitals.", "bonds_in_HSE06": {"broken": ["N122–Ga138"], "formed": ["N122–H267"]}, "barrier_eV": {"HSE06": 2.5, "HISS": 2.71, "r²SCAN": 2.4, "RPBE": 2.29}, "reverse_barrier_eV": {"HSE06": 0.6, "HISS": 0.66, "r²SCAN": 0.51, "RPBE": 0.54}, "reaction_energy_eV": {"HSE06": 1.89, "HISS": 2.05, "r²SCAN": 1.89, "RPBE": 1.75}, "agreement_of_the_functionals": {"spread_of_the_barrier": "0.42 eV, or 17% of HSE06's barrier", "all_give_the_reaction_energy_one_sign": true}, "paths": {"HSE06": {"distance_along_it_angstrom": [0.0, 1.34, 2.85, 4.34, 5.68, 7.27, 8.1], "uncorrected_energy_eV": [0.0, 0.27, 0.45, 0.28, 0.0, 2.5, 1.89], "lengths_angstrom": {"N122–Ga138": [1.99, 1.98, 1.87, 1.98, 1.99, 2.58, 2.9], "N122–H267": [2.83, 2.57, 2.53, 2.56, 2.8, 1.42, 1.02], "Ga138–H267": [1.53, 1.56, 2.77, 1.56, 1.53, 1.6, 1.9]}}, "r²SCAN": {"distance_along_it_angstrom": [0.0, 1.21, 2.74, 4.22, 5.41, 6.89, 7.66], "uncorrected_energy_eV": [0.0, 0.27, 0.48, 0.31, 0.02, 2.4, 1.89], "lengths_angstrom": {"N122–Ga138": [1.99, 1.98, 1.87, 1.98, 1.99, 2.58, 2.87], "N122–H267": [2.84, 2.59, 2.55, 2.57, 2.74, 1.43, 1.03], "Ga138–H267": [1.53, 1.56, 2.79, 1.56, 1.53, 1.6, 1.87]}}}, "hydrogen's_vibrations_in_r²SCAN": {"moving_atoms_with_all_others_held": ["H267"], "harmonic_modes_per_cm": {"start": [555, 596, 2140], "top": ["1233i", 787, 1704], "end": [688, 928, 3059]}, "zero_point_energy_to_add_eV": {"barrier": {"H": -0.05, "D": -0.035}, "reverse_barrier": {"H": -0.135, "D": -0.096}, "reaction_energy": {"H": 0.086, "D": 0.061}}}, "rates": {"about": "Estimates as (kT/h) exp(−barrier/kT), with any zero-point term above, and with no entropy or tunnelling. They are for atoms that already lie as at that end, so the supply of a reactant isn't in them. A barrier under 0.15 eV has none, nor has a path with no top between its ends, or an end that is held or that lies over a dip. The isotope ratio is from the harmonic partition functions of the modes above. An error of 0.1 eV is a factor of 18 at 125 °C, and of 6 at 400 °C.", "forward at 125 °C": {"log10_per_second": {"HSE06": -18.1, "HISS": -20.8, "r²SCAN": -16.8, "RPBE": -15.4}, "spread_in_decades": 5.4, "rate_over_that_with_D_for_every_moving_H": 1.8}, "forward at 400 °C": {"log10_per_second": {"HSE06": -5.2, "HISS": -6.8, "r²SCAN": -4.4, "RPBE": -3.6}, "spread_in_decades": 3.2, "rate_over_that_with_D_for_every_moving_H": 1.6}, "reverse at 125 °C": {"log10_per_second": {"HSE06": 7.0, "HISS": 6.3, "r²SCAN": 8.2, "RPBE": 7.8}, "spread_in_decades": 1.9, "rate_over_that_with_D_for_every_moving_H": 3.4}, "reverse at 400 °C": {"log10_per_second": {"HSE06": 9.7, "HISS": 9.2, "r²SCAN": 10.3, "RPBE": 10.1}, "spread_in_decades": 1.1, "rate_over_that_with_D_for_every_moving_H": 2.2}}, "electrons_in_HSE06": {"gap of GaN, eV": 3.21, "start": {"iao_charges": {"H267": -0.13, "Ga138": 0.66, "N122": -0.83}}, "top": {"iao_charges": {"H267": 0.11, "Ga138": 0.49, "N122": -0.84}, "localised orbitals over the valence edge of GaN": [{"eV": 1.7, "spin": "both", "filling": 1.0, "largest_shares": {"N122": 0.24, "Ga138": 0.24, "H267": 0.19, "N125": 0.06}}]}, "end": {"iao_charges": {"H267": 0.23, "Ga138": 0.36, "N122": -0.79}, "localised orbitals over the valence edge of GaN": [{"eV": 1.62, "spin": "both", "filling": 1.0, "largest_shares": {"Ga138": 0.41, "N125": 0.13, "N124": 0.11, "H267": 0.08}}]}}, "ends_in_HSE06": {"start": [{"atom": "H267", "bonds_angstrom": {"Ga138": 1.531}}, {"atom": "Ga138", "bonds_angstrom": {"H267": 1.531, "N125": 1.963, "N124": 1.965, "N122": 1.992}, "bond_angles_degrees": [104.5, 106.4, 106.7, 112.8, 113.2, 113.2]}, {"atom": "N122", "bonds_angstrom": {"Ga148": 1.943, "Ga136": 1.974, "Ga138": 1.992, "Ga107": 2.023}, "bond_angles_degrees": [102.6, 104.5, 105.7, 109.4, 114.2, 118.7]}], "end": [{"atom": "H267", "bonds_angstrom": {"N122": 1.02, "Ga138": 1.901}, "bond_angles_degrees": [165.4]}, {"atom": "Ga138", "bonds_angstrom": {"H267": 1.901, "N125": 2.047, "N124": 2.184}, "bond_angles_degrees": [81.2, 96.5, 99.2]}, {"atom": "N122", "bonds_angstrom": {"H267": 1.02, "Ga148": 1.943, "Ga136": 1.968, "Ga107": 2.056}, "bond_angles_degrees": [99.2, 104.5, 105.5, 107.6, 110.8, 127.7]}]}, "near_atoms_in_HSE06_angstrom": {"start": {"H267": [1.15, 0.36, 0.96], "N122": [-0.68, -0.14, -1.15], "Ga138": [1.14, 0.42, -0.57], "Ga136": [-1.14, -2.0, -0.66], "Ga148": [-1.96, 1.27, -0.75], "N124": [2.41, -0.81, -1.41], "N125": [1.65, 2.19, -1.25], "Ga107": [-0.6, -0.11, -3.17], "Ga137": [2.17, -2.53, -0.62], "N121": [0.35, -3.17, -1.07], "O226": [-0.6, -0.08, 3.33], "Ga141": [0.31, 3.43, -0.58], "O266": [1.92, -0.66, 2.98], "N123": [-1.36, 2.95, -1.49], "Si198": [0.91, 0.45, 3.58], "O259": [1.23, 1.9, 2.96], "O151": [3.3, -1.52, 0.85], "N130": [-3.7, 0.63, -1.29], "N129": [-2.82, -2.39, -1.47], "Ga140": [4.14, -0.45, -0.63], "Si191": [3.37, -1.15, 2.46], "N91": [-0.97, -1.9, -3.83], "Ga143": [3.33, 2.7, -0.4], "N103": [-1.92, 1.14, -3.88], "O229": [3.21, 2.81, 1.43]}, "top, those over 0.1 Å from the start": {"H267": [0.0, 0.0, 0.0], "N122": [-0.87, -0.23, -1.09], "Ga138": [1.47, 0.53, -0.34], "Ga136": [-1.21, -2.08, -0.63]}, "end, those over 0.1 Å from the start": {"H267": [-0.04, -0.1, -0.7], "N122": [-0.93, -0.26, -1.16], "Ga138": [1.57, 0.65, 0.0], "Ga136": [-1.23, -2.13, -0.62], "N125": [1.72, 2.28, -1.23], "Ga143": [3.41, 2.78, -0.41]}}, "other_routes_in_r²SCAN": ["Its end relaxed to the start's bonds, or most of the way.", "Its top lies 0.26 eV over the given one's.", "Its end relaxed to the start's bonds, or most of the way."], "run_times": ["r²SCAN relaxation in our DFT code (266 atoms): 59 s on 16 vCPUs (AMD EPYC).", "r²SCAN single point with a search for lower states in our DFT code, 4 runs (266 atoms): 203 to 328 s each on 16 vCPUs (AMD EPYC, Intel Xeon).", "sketches of the reaction's routes from a model of springs: 6 s on 2 vCPUs (AMD EPYC).", "searches for saddles and their ends with a learned potential, and not DFT (266 atoms): 25 s on one shared H100.", "r²SCAN single point in our DFT code, 5 runs (266 atoms): 58 to 170 s each on 16 vCPUs (AMD EPYC, Intel Xeon).", "r²SCAN relaxation of a reaction's end in our DFT code, 8 runs (266 atoms): 89 to 895 s each on 16 vCPUs (AMD EPYC, Intel Xeon).", "search of the reaction's routes with the learned potential PET-MAD (266 atoms): 1,220 s on 16 vCPUs (AMD EPYC).", "r²SCAN elastic band in our DFT code, 2 runs (266 atoms): 877 to 1,164 s each on 16 vCPUs (AMD EPYC, Intel Xeon).", "HSE06 relaxation in our DFT code (266 atoms): 371 s on 16 vCPUs (AMD EPYC).", "HSE06 single point with a search for lower states in our DFT code (266 atoms): 41 s on one H200.", "HSE06 relaxation of a reaction's end in our DFT code, 2 runs (266 atoms): 234 to 389 s each on 16 vCPUs (AMD EPYC).", "HSE06 elastic band in our DFT code (266 atoms): 2,732 s on 32 vCPUs (AMD EPYC).", "HSE06 single point with a search for lower states in our DFT code, 3 runs (266 atoms): 802 to 1,328 s each on 32 vCPUs (AMD EPYC, Intel Xeon).", "HISS single point with a search for lower states in our DFT code, 3 runs (266 atoms): 866 to 1,137 s each on 32 vCPUs (AMD EPYC, Intel Xeon).", "HISS single point with a search for lower states in our DFT code (266 atoms): 93 s on one H200.", "RPBE single point with a search for lower states in our DFT code, 4 runs (266 atoms): 98 to 174 s each on 16 vCPUs (AMD EPYC, Intel Xeon).", "r²SCAN displacements of hydrogen in our DFT code, 3 runs (266 atoms): 188 to 226 s each on 16 vCPUs (AMD EPYC)."]}